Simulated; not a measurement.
{"formula": "LiYOTe", "space_group": "P4/nmm", "property": "orbital make-up of the electronic states", "method": {"name": "r²SCAN, with Löwdin's projections of the states", "program": "our DFT code", "known_error": "In our tests on 61 crystals, our DFT code and VASP agreed within 0.05 eV on a centre and 1 point on a share nine times in ten, but another choice of orbitals often changes a share by 10 to 60% of itself, and typically moves a centre by 0.1 eV, or by 0.3 for an early metal's d and 0.7 for a metal's p."}, "notes": ["Our DFT code projects the states on free atoms' orbitals, made orthogonal by Löwdin's method, and our own script averages over energy, so counts and shares are approximate.", "A shell's centre is the mean energy of the middle 80% of its filled states, over all its element's atoms, and its marks are the means around their 10% and 90% points. Its count includes its share of the bonds, so a formally empty shell has one too.", "What a shell has below the lowest energy that is counted, as in the 2s bands of N, O and F, is left out, so its count can be short.", "Energies are from the valence-band top, and states are counted down to −12 eV, or −17 for Te 5s. A shell may have gaps between its marks, so its centre is a mean and needn't be a level. Weight in a distant band can pull a mark far out, and the centre too.", "The shares of the highest filled and the lowest empty state are means over any states that are degenerate with them. Those within 0.3 eV can differ, since a flatter band nearby can outweigh that state.", "The d shell of Y is wide enough to take in part of the neighbours' states, so its weight in the filled states can be too high.", "These states are calculated without spin–orbit coupling, which would split Te 5p.", "The remaining notes are on the crystal's structure and ground state.", "The gap in r²SCAN is typically 20 to 30% too narrow, by our tests.", "With spin–orbit coupling a gap in r²SCAN is usually too narrow, so it needn't be nearer the real one than the gap without."], "caution": "Some of these results are doubtful; see the notes after them.", "structure": {"origin_choice": 2, "cell": {"a": 4.038, "c": 9.525}, "sites": [["Li", "2a", 0.75, 0.25, 0], ["Y", "2c", 0.25, 0.25, 0.391], ["O", "2b", 0.75, 0.25, 0.5], ["Te", "2c", 0.25, 0.25, 0.8092]], "relaxed_in": "r²SCAN", "starting_structure": "a calculated one from the Open Quantum Materials Database"}, "values": {"filled_shells": {"Y 4d": {"electrons_per_atom": 1.4, "centre_eV": -3.81, "lower_mark_eV": -6.5, "upper_mark_eV": -1.6}, "O 2p": {"electrons_per_atom": 4.9, "centre_eV": -3.78, "lower_mark_eV": -4.8, "upper_mark_eV": -2.4}, "Te 5s": {"electrons_per_atom": 1.7, "centre_eV": -10.43, "lower_mark_eV": -10.8, "upper_mark_eV": -9.2}, "Te 5p": {"electrons_per_atom": 5.0, "centre_eV": -1.89, "lower_mark_eV": -3.5, "upper_mark_eV": -0.6}}, "shares_within_0.3_eV_of_the_valence_band_top_percent": {"Te 5p": 89, "Y 4d": 6, "O 2p": 3, "the rest": 2}, "shares_within_0.3_eV_of_the_conduction_band_bottom_percent": {"Y 4d": 49, "O 2p": 3, "Te 5p": 2, "Te 5s": 1, "the rest": 44}, "shares_of_the_highest_filled_state_percent": {"Te 5p": 90, "Y 4d": 5, "O 2p": 4, "the rest": 1}, "shares_of_the_lowest_empty_state_percent": {"Y 4d": 49, "O 2p": 6, "Te 5s": 1, "Te 5p": 1, "the rest": 43}}, "ground_state": {"method": "r²SCAN", "program": "our DFT code", "energy_above_hull_meV_per_atom": 45, "magnetic_order": "none"}, "notes_on_the_results": {"notes": ["The rest of the states lies in shells that aren't named, such as most elements' outer s, or in no orbital, as between the atoms. At the conduction-band bottom it is so large that the named shells are a poor description. Most metals' empty p shells aren't projected on, so their neighbours' counts and shares take in part of that weight."]}, "run_times": {"this_property": ["Our DFT code, r²SCAN single point with density of states (8 atoms, 108 k-points, 1,176-point k-mesh for the density of states): 9 s on 16 vCPUs (Intel Xeon)."]}}